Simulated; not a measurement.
{"material": "amorphous SiO₂/largely crystalline HfO₂ with an oxide layer of 75% Pb and 25% Sc", "family": "dipole layers between amorphous silica and largely crystalline hafnia", "design": {"dopant": "Sc", "codopant": "Pb", "share": 75}, "added_cations_1e14_per_cm2": {"Pb": 5.44, "Sc": 1.81}, "method": "Learned potentials made this structure. NEP89 quenched the two films, and PET-MAD relaxed them, and then, with every mass set to 25 u, melted the middle of the stack at 5000 K, held it at 3200 K for 4.5 ps, cooled it to 1400 K in 9 ps and then to 100 K, and relaxed it. r²SCAN at 500 eV (PAW, Γ point, dipole correction) then relaxed it for up to 12 steps, towards 0.12 eV/Å. Atoms tagged 0 stayed where the potentials put them, and those tagged 2 moved as one body. The undoped stacks' and crystalline oxides' values were calculated beforehand in the DFT code, with the same PAW files. A threshold shift is the vacuum step of a blank, which is the same stack with a layer of HfO₂, less this stack's.", "check_against_measurements": "This method missed its check: for six elements, differences between mean shifts were 0.32 V off, where 0.25 was allowed and predicting no change gives 0.44. That supports a large change's direction, and not its size. The other quantities are unchecked. No measured shift was compared for Pb. Measured with Sc alone, in other stacks: −0.05 V for a whole film of its oxide, with fixed charge taken out (Adachi et al., ECS Transactions 11(4), 157, 2007).", "limits": "There is no silicon channel, gate metal or fixed charge, and the layer was put at the interface by hand. The potentials have no explicit long-range electrostatics. PET-MAD's energies favour large dipoles more than r²SCAN's do, so it probably exaggerates differences between layers. The slab's free faces can set its gap. The melt's height is fixed by an assumed volume for each oxide, which the added thickness mostly repeats.", "note": "This is one small glass. Its step scatters from glass to glass by 0.6 to 1.2 V, depending on the layer, so only the mean of many is a prediction. A state's shares are as the DFT code divides it among the atoms, and another division would give other shares.", "zero_of_the_shifts": "The blank only adds HfO₂ to HfO₂, which should shift nothing, yet its vacuum step lies 0.26 ± 0.05 V from that of the stack with no layer, for an unknown cause. So the zero of these shifts is unsure by about that much, and those from the blank were mostly more negative than the measured ones.", "threshold_shift_of_all_cells_V": {"mean": -0.781, "standard_error": 0.069, "cells": 127, "mean_from_the_stack_with_no_layer": -0.507}, "r2SCAN": {"vacuum_step_hafnia_less_silica_eV": -0.586, "slab_gap_eV": 3.611, "highest_filled_state_shares": {"Si": 0.01, "O": 0.76, "Hf": 0.03, "Pb": 0.19, "Sc": 0.01}, "lowest_empty_state_shares": {"Si": 0.02, "O": 0.38, "Hf": 0.02, "Pb": 0.49, "Sc": 0.08}, "threshold_shift_V": -1.198, "largest_force_left_eV_per_angstrom": 0.078, "dopants": {"Pb": {"effective_coordination_number": 3.61, "oxygen_bond_angstrom": 2.355, "share_of_its_oxygens_on_Si": 0.42, "share_of_its_oxygens_on_Hf": 0.63}, "Sc": {"effective_coordination_number": 4.8, "oxygen_bond_angstrom": 2.035, "share_of_its_oxygens_on_Si": 0.4, "share_of_its_oxygens_on_Hf": 0.6}}, "Si_O_Si_bridges": 41, "oxygens_on_one_Si": 13, "O_O_bonds": 0}, "structure_from_the_learned_potentials": {"cell_angstrom": [10.5, 10.5, 30.0], "elements": "Si Si Si O O Si O Si O O O O O Si O Si O Si O O O Si O O Si O O O O O Si Si Si O Si Si O Si O O O O Si O Si O O O O O Si Si O O O Si Si O O O Si O O Si O O O O O O O O O O Hf O Hf Hf Hf O O Hf O O O O O O Hf Hf O Hf Hf O O Hf Hf O O Hf Hf Hf O O O Hf O Hf O Hf Hf O O O O O Hf O O Hf O O O O O O O O O O Hf O O O O O Hf O O Hf O O O Hf Pb O Pb O O Pb Pb O Sc O Sc Pb Pb O O O O", "tags": "01111111100001010101110111110010001100111110011111000000000100001001011121112222112112211221212212122121211122121112112211112121121122212122222111111111111111111", "positions_angstrom": [[6.223, 4.49, 6.827], [6.304, 4.266, 9.908], [8.499, 2.459, 10.802], [4.76, 4.458, 10.334], [9.191, 6.786, 13.262], [1.183, 5.645, 11.105], [1.015, 4.907, 9.676], [10.394, 5.762, 13.724], [0.364, 5.006, 12.349], [4.187, 0.811, 6.176], [7.568, 8.087, 6.278], [6.368, 3.982, 8.355], [7.666, 4.291, 6.079], [3.977, 8.276, 11.954], [9.73, 7.758, 7.759], [0.63, 0.724, 15.576], [4.166, 2.169, 8.37], [5.634, 0.361, 11.847], [9.373, 4.705, 8.013], [8.838, 1.798, 12.232], [3.349, 7.707, 13.285], [2.613, 7.3, 14.724], [4.89, 8.663, 6.631], [2.223, 0.915, 18.611], [7.87, 7.712, 12.983], [7.018, 5.699, 10.118], [7.479, 7.825, 11.356], [7.001, 10.491, 11.036], [3.679, 10.112, 8.47], [10.27, 10.38, 7.487], [7.501, 0.167, 9.506], [9.988, 9.17, 8.5], [6.169, 7.696, 7.087], [6.127, 0.39, 8.652], [6.522, 7.208, 10.234], [4.317, 5.38, 11.577], [9.416, 6.224, 5.73], [9.2, 7.764, 6.224], [9.627, 3.492, 10.359], [4.963, 4.945, 12.926], [3.713, 6.428, 15.506], [0.743, 7.187, 10.96], [1.251, 8.698, 10.675], [8.571, 9.499, 9.178], [10.389, 3.931, 9.026], [5.03, 9.417, 12.292], [8.418, 1.491, 9.505], [7.037, 3.199, 10.878], [2.862, 8.756, 10.915], [8.221, 9.252, 13.406], [9.216, 4.729, 6.383], [3.746, 9.859, 6.85], [6.428, 7.874, 8.71], [5.076, 3.48, 6.221], [2.205, 9.547, 6.309], [0.645, 10.102, 6.153], [0.906, 2.618, 6.484], [0.977, 9.071, 9.121], [0.717, 1.18, 5.682], [2.754, 5.618, 11.486], [3.995, 2.358, 6.75], [5.842, 6.102, 6.789], [2.51, 2.918, 6.358], [4.596, 0.791, 9.133], [4.58, 0.961, 10.734], [0.59, 2.769, 8.104], [10.373, 3.712, 5.807], [0.378, 9.724, 11.508], [10.183, 8.895, 5.458], [6.617, 7.283, 13.872], [5.929, 1.185, 13.165], [4.929, 7.055, 11.088], [9.739, 4.733, 22.72], [4.586, 0.606, 20.812], [7.794, 4.524, 19.004], [9.864, 1.802, 15.758], [0.99, 0.598, 23.012], [6.238, 8.506, 24.109], [2.734, 3.26, 24.112], [6.238, 9.98, 22.72], [4.384, 3.766, 17.078], [9.506, 1.76, 20.309], [6.238, 2.008, 22.527], [2.608, 8.672, 18.882], [5.323, 8.71, 19.611], [4.486, 1.963, 24.485], [0.988, 1.968, 24.485], [3.29, 3.198, 19.471], [4.493, 4.749, 18.833], [9.738, 3.262, 24.112], [2.74, 9.983, 22.726], [9.622, 7.664, 20.425], [6.235, 3.258, 24.111], [6.964, 0.726, 18.413], [0.988, 7.216, 24.485], [9.741, 8.511, 24.114], [6.434, 10.326, 20.074], [2.739, 2.01, 22.526], [2.228, 8.539, 15.685], [4.488, 0.596, 23.011], [4.486, 5.845, 23.005], [8.746, 0.638, 17.277], [6.241, 7.256, 22.523], [4.449, 6.191, 20.822], [7.984, 1.963, 24.483], [0.883, 9.836, 19.046], [8.274, 9.364, 16.476], [2.911, 1.562, 20.411], [7.989, 7.213, 24.478], [0.988, 5.85, 23.009], [6.287, 7.176, 20.374], [0.984, 4.41, 24.538], [7.205, 1.346, 15.842], [6.034, 3.414, 19.15], [6.197, 5.972, 18.735], [4.487, 4.404, 24.533], [9.829, 3.754, 16.673], [7.728, 3.691, 17.076], [9.744, 2.012, 22.528], [2.739, 8.509, 24.112], [8.109, 6.12, 20.661], [8.617, 3.5, 20.43], [7.778, 8.665, 20.413], [9.6, 5.164, 18.158], [7.986, 4.406, 24.534], [10.296, 8.025, 18.584], [9.741, 9.983, 22.725], [0.88, 8.738, 20.767], [9.641, 2.316, 18.316], [6.237, 4.73, 22.72], [2.531, 7.256, 20.326], [4.479, 1.068, 17.125], [4.49, 7.211, 24.478], [2.737, 7.26, 22.525], [9.749, 7.262, 22.526], [0.837, 6.216, 20.842], [7.987, 5.845, 23.007], [0.964, 0.946, 20.808], [2.735, 4.732, 22.723], [7.988, 0.595, 23.012], [4.49, 9.653, 24.536], [7.987, 9.655, 24.537], [0.99, 9.658, 24.542], [2.883, 2.305, 17.199], [7.344, 2.687, 14.011], [7.922, 0.795, 21.002], [3.951, 9.026, 17.16], [2.713, 5.821, 18.929], [2.061, 1.425, 15.634], [5.625, 5.555, 14.962], [10.092, 7.999, 16.332], [1.285, 3.638, 17.194], [6.042, 2.303, 17.374], [1.206, 6.569, 14.276], [9.66, 10.475, 12.755], [6.52, 9.729, 15.072], [0.889, 4.346, 19.444], [9.861, 4.775, 14.887], [9.486, 10.495, 19.158], [0.339, 10.401, 14.254], [0.312, 10.274, 16.918]]}, "structure_after_r2SCAN": {"cell_angstrom": [10.5, 10.5, 30.0], "elements": "Si Si Si O O Si O Si O O O O O Si O Si O Si O O O Si O O Si O O O O O Si Si Si O Si Si O Si O O O O Si O Si O O O O O Si Si O O O Si Si O O O Si O O Si O O O O O O O O O O Hf O Hf Hf Hf O O Hf O O O O O O Hf Hf O Hf Hf O O Hf Hf O O Hf Hf Hf O O O Hf O Hf O Hf Hf O O O O O Hf O O Hf O O O O O O O O O O Hf O O O O O Hf O O Hf O O O Hf Pb O Pb O O Pb Pb O Sc O Sc Pb Pb O O O O", "tags": "01111111100001010101110111110010001100111110011111000000000100001001011121112222112112211221212212122121211122121112112211112121121122212122222111111111111111111", "positions_angstrom": [[6.223, 4.49, 6.827], [6.267, 4.3, 9.902], [8.458, 2.489, 10.767], [4.725, 4.502, 10.324], [9.191, 7.04, 13.164], [1.156, 5.679, 11.111], [1.004, 4.91, 9.689], [10.314, 5.962, 13.68], [0.285, 5.116, 12.353], [4.187, 0.811, 6.176], [7.568, 8.087, 6.278], [6.368, 3.982, 8.355], [7.666, 4.291, 6.079], [3.956, 8.325, 11.956], [9.73, 7.758, 7.759], [0.318, 1.135, 15.532], [4.166, 2.169, 8.37], [5.628, 0.403, 11.832], [9.373, 4.705, 8.013], [8.787, 1.86, 12.203], [3.294, 7.794, 13.285], [2.494, 7.526, 14.74], [4.89, 8.663, 6.631], [1.878, 1.478, 18.554], [7.806, 7.871, 12.969], [6.983, 5.725, 10.141], [7.422, 7.908, 11.338], [7.002, 10.546, 11.026], [3.679, 10.112, 8.47], [10.27, 10.38, 7.487], [7.506, 0.181, 9.496], [9.988, 9.17, 8.5], [6.169, 7.696, 7.087], [6.127, 0.39, 8.652], [6.487, 7.235, 10.243], [4.284, 5.413, 11.582], [9.416, 6.224, 5.73], [9.2, 7.764, 6.224], [9.594, 3.518, 10.343], [4.944, 5.0, 12.931], [3.614, 6.762, 15.612], [0.756, 7.222, 10.931], [1.261, 8.734, 10.679], [8.571, 9.499, 9.178], [10.389, 3.931, 9.026], [5.033, 9.454, 12.266], [8.413, 1.51, 9.473], [6.99, 3.21, 10.845], [2.872, 8.802, 10.889], [8.102, 9.42, 13.386], [9.216, 4.729, 6.383], [3.746, 9.859, 6.85], [6.428, 7.874, 8.71], [5.076, 3.48, 6.221], [2.205, 9.547, 6.309], [0.645, 10.102, 6.153], [0.906, 2.618, 6.484], [0.977, 9.071, 9.121], [0.717, 1.18, 5.682], [2.718, 5.625, 11.514], [3.995, 2.358, 6.75], [5.842, 6.102, 6.789], [2.51, 2.918, 6.358], [4.596, 0.791, 9.133], [4.568, 0.989, 10.724], [0.59, 2.769, 8.104], [10.373, 3.712, 5.807], [0.408, 9.757, 11.532], [10.183, 8.895, 5.458], [6.576, 7.412, 13.865], [5.901, 1.252, 13.136], [4.893, 7.082, 11.094], [9.312, 5.362, 22.615], [4.148, 1.213, 20.719], [7.413, 5.14, 18.868], [9.514, 2.165, 15.656], [0.563, 1.227, 22.908], [5.812, 9.136, 24.004], [2.308, 3.889, 24.007], [5.812, 10.61, 22.615], [4.059, 4.241, 16.916], [9.114, 2.29, 20.207], [5.812, 2.637, 22.422], [2.237, 9.21, 18.759], [4.924, 9.3, 19.45], [4.06, 2.593, 24.38], [0.562, 2.598, 24.38], [2.968, 3.772, 19.306], [4.11, 5.331, 18.599], [9.312, 3.891, 24.007], [2.313, 10.612, 22.621], [9.197, 8.374, 20.355], [5.809, 3.888, 24.006], [6.634, 1.23, 18.377], [0.562, 7.846, 24.38], [9.315, 9.14, 24.009], [5.993, 10.907, 20.037], [2.312, 2.64, 22.421], [2.016, 8.826, 15.554], [4.062, 1.226, 22.906], [4.06, 6.474, 22.9], [8.391, 0.999, 17.233], [5.815, 7.886, 22.418], [4.035, 6.819, 20.718], [7.558, 2.593, 24.378], [0.568, 10.411, 18.977], [8.04, 9.696, 16.462], [2.505, 2.216, 20.324], [7.563, 7.843, 24.374], [0.561, 6.479, 22.904], [5.856, 7.76, 20.245], [0.558, 5.04, 24.433], [6.885, 1.674, 15.831], [5.664, 4.026, 19.03], [5.789, 6.582, 18.568], [4.06, 5.034, 24.428], [9.512, 4.128, 16.62], [7.403, 4.158, 17.005], [9.318, 2.642, 22.423], [2.313, 9.138, 24.007], [7.708, 6.743, 20.501], [8.299, 4.07, 20.21], [7.307, 9.276, 20.399], [9.273, 5.644, 18.012], [7.56, 5.035, 24.429], [9.982, 8.5, 18.538], [9.314, 10.612, 22.62], [0.529, 9.327, 20.702], [9.34, 2.677, 18.196], [5.811, 5.36, 22.615], [2.114, 7.816, 20.214], [4.148, 1.558, 17.111], [4.063, 7.841, 24.373], [2.311, 7.889, 22.42], [9.323, 7.892, 22.421], [0.416, 6.799, 20.746], [7.561, 6.474, 22.902], [0.566, 1.545, 20.711], [2.309, 5.362, 22.618], [7.562, 1.224, 22.907], [4.064, 10.283, 24.432], [7.56, 10.284, 24.432], [0.564, 10.288, 24.437], [2.556, 2.812, 17.114], [7.257, 2.872, 13.937], [7.498, 1.411, 20.901], [3.662, 9.587, 17.088], [2.314, 6.361, 18.82], [1.728, 1.878, 15.58], [5.484, 5.771, 14.987], [9.925, 8.34, 16.317], [0.954, 4.114, 17.137], [5.735, 2.78, 17.31], [1.141, 6.699, 14.277], [9.593, 10.55, 12.68], [6.344, 9.934, 15.011], [0.497, 4.935, 19.369], [9.634, 5.031, 14.8], [9.117, 10.901, 19.168], [0.108, 10.723, 14.256], [0.034, 10.701, 16.884]]}, "run_times": ["melt and quench of 2 cells with the learned potential PET-MAD, 64 runs (161 atoms): 2,574 to 8,389 s each on 4 vCPUs (AMD EPYC, Intel Xeon).", "r²SCAN relaxation, 128 runs (161 atoms): 114 to 1,259 s each on 16 vCPUs (AMD EPYC, Intel Xeon).", "HSE06 single point, 4 runs (161 atoms): 429 to 962 s each on 16 vCPUs (AMD EPYC, Intel Xeon)."]}